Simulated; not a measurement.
{"formula": "Sb2Se3", "space_group": "Pnma", "property": "relaxed structure and formation energy", "method": {"name": "r²SCAN+rVV10", "program": "dft", "known_error": "On crystals of molecules or chains in our tests, it missed measured formation enthalpies by 0.07 eV per atom and volumes by 3% on average. Its competing phases and elements may have used any of our builds. Put on one zero, their energies agreed within 0.13 meV per atom in nine of ten, but about one magnetic run in fifty ended in another state."}, "notes": ["A learned potential took the relaxation's first steps, and DFT finished it. No distortion of lower symmetry was looked for, except any that an order of spins or orbitals brings, so the crystal may be unstable against one.", "The values with spin–orbit coupling rest on a further run, with no atom moved. All the others leave it out.", "The hull is built from a list of measured and predicted phases of these elements, in the same method. Most of those were relaxed by a learned potential and then loosely by DFT, which in a few left the potential's cell as it was.", "A label such as Sb1 counts that element's sites, in the structure's order.", "A crystal with this formula and space group has been made, but this one began from another, predicted structure, and needn't have the same arrangement of atoms.", "The formation energy is relative to rhombohedral Sb and trigonal Se.", "Without spin–orbit coupling, a narrow gap in r²SCAN+rVV10 of a compound of Sb, Te, Hg or Tl can be too wide as well as too narrow."], "caution": "Some of these results are doubtful; see the notes after them.", "values": {"formation_energy_eV_per_atom": -0.222, "energy_above_hull_meV_per_atom": 67, "cohesive_energy_eV_per_atom": 2.96, "band_gap_eV": 0.61, "gap_is_direct": true, "least_direct_gap_eV": 0.61, "density_g_per_cm3": 5.35, "volume_Å3_per_atom": 29.83, "magnetic_order": "none", "formation_energy_with_spin_orbit_eV_per_atom": -0.217, "band_gap_with_spin_orbit_eV": 0.54, "least_direct_gap_with_spin_orbit_eV": 0.54, "dimensions_of_bonding": 1, "is_polar": false, "nearest_neighbours_Å": {"Sb–Se": 2.59}, "neighbours": {"Sb1": "3 Se (1 at 2.59 and 2 at 2.64 Å) [SbSe₃ trigonal pyramid]", "Sb2": "3 Se (1 at 2.59 and 2 at 2.64 Å) [SbSe₃ trigonal pyramid]", "Se1": "2 Sb at 2.64 Å (93° apart)", "Se2": "2 Sb at 2.59 Å (90° apart)", "Se3": "2 Sb at 2.64 Å (93° apart)"}, "shortest_distances_of_other_pairs_Å": {"Sb–Sb": 3.67}, "lowest_mixture_of_other_formulas": [{"formula": "SbSe2", "space_group": "C2/m", "share_of_atoms": 0.514, "formation_energy_eV_per_atom": -0.242, "structure_is_by_analogy": true}, {"formula": "Sb8Se9", "space_group": "R-3m", "share_of_atoms": 0.486, "formation_energy_eV_per_atom": -0.235, "structure_is_by_analogy": true}], "energy_above_that_mixture_meV_per_atom": 17}, "measured": ["Measured: band gap 1.15 eV.", "Measured: band gap 1.2 eV (300 K).", "Measured: band gap 1.18 eV (298 K).", "Measured: cohesive energy 2.82 eV per atom (heats of formation).", "Measured: density 5.81 g/cm³ (300 K).", "Measured: density 5.84 g/cm³ (orthorhombic).", "Measured: formation enthalpy -127.6 kJ/mol (orthorhombic, 298 K).", "Measured: formation enthalpy -0.263 eV/atom (orthorhombic).", "Measured: formation enthalpy -128.7 kJ/mol (298.15 K).", "Measured: smallest direct gap 1.22 eV.", "Measured: smallest direct gap 1.17 eV (orthorhombic, 298 K).", "Measured: volume 26.92 Å³/atom (diffraction).", "Measured: volume 27.09 Å³/atom (diffraction)."], "structure": {"cell": {"a": 12.557, "b": 3.818, "c": 12.446}, "sites": [["Sb", "4c", 0.0339, 0.25, 0.2383], ["Sb", "4c", 0.2453, 0.25, 0.442], ["Se", "4c", 0.1109, 0.25, 0.961], ["Se", "4c", 0.2403, 0.25, 0.2336], ["Se", "4c", 0.485, 0.25, 0.8837]], "relaxed_in": "r²SCAN+rVV10", "before_relaxation": {"source": "a calculated one from the Alexandria database", "space_group": "Pnma", "cell": {"a": 12.946, "b": 3.871, "c": 12.705}, "sites": [["Sb", "4c", 0.0407, 0.25, 0.2367], ["Sb", "4c", 0.2484, 0.25, 0.4327], ["Se", "4c", 0.1103, 0.25, 0.9545], ["Se", "4c", 0.2424, 0.25, 0.2269], ["Se", "4c", 0.4732, 0.25, 0.882]]}}, "notes_on_the_results": {"notes": ["With a gap as narrow as this crystal's, r²SCAN+rVV10 can put the wrong valley lowest, as it does in Ge.", "Through its 3 Se, each Sb shares corners with 3 Sb (Sb–Se–Sb 90 to 93°).", "The strongest bonds, judged by their lengths, form chains, and the shortest contact between those is Se–Se at 3.49 Å.", "The crystal lies 67 meV per atom above another structure of this formula, a measured one (COD 1537807) in space group Pnma too but with its atoms arranged differently. That structure has a formation energy of −0.289 eV per atom and 27.5 Å³ per atom, and is listed with 20 atoms in its primitive cell. On its own mesh of k-points, that structure's gap is 1.1 eV in r²SCAN+rVV10.", "No moments survive from a start with parallel spins.", "The band gap is direct, at Γ."]}, "run_times": {"relaxation_and_ground_state": ["The learned potential PET-MAD, first guess at the structure, which DFT may not use (20 atoms): 18 s on 4 vCPUs (AMD EPYC).", "r²SCAN+rVV10 single point (20 atoms, 20 k-points, spin-polarised): 15 s on 16 vCPUs (AMD EPYC).", "r²SCAN+rVV10 single point (20 atoms, 24 k-points): 19 s on 4 vCPUs (AMD EPYC).", "r²SCAN+rVV10 relaxation, 3 runs (20 atoms): from 12 s (32 k-points, 2 steps) to 33 s (32 k-points, 9 steps) on 16 vCPUs (AMD EPYC), summing to 59 s.", "r²SCAN+rVV10 single point with band energies, 2 runs (20 atoms, 40 k-points): 11 s (bands at 4 k-points) and 30 s (bands at 74 k-points) on 16 vCPUs (AMD EPYC).", "r²SCAN+rVV10+SOC single point with band energies (20 atoms, 24 k-points, bands at 11 k-points): 30 s on 16 vCPUs (AMD EPYC).", "Together these used 41 vCPU-minutes."]}}